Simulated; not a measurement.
{"formula": "Sr2PtGa4Ge3", "space_group": "P-4m2", "property": "plasma frequency and Fermi velocity", "method": {"name": "r²SCAN", "program": "The DFT code and BoltzTraP2 26.3.1", "known_error": "In our tests on 28 metals, its plasma frequencies missed the measured ones by 13% in the median and were mostly too high, most of all in the magnets Fe and FeSn, at 1.7 and 2.6 times the measured."}, "notes": ["BoltzTraP2 interpolated the bands from 4158 irreducible k-points. The sums over the Fermi surface are at 300 K, without spin–orbit coupling. The plasma frequency is Drude's, unscreened. All electrons are taken to have one mean free path λ, which isn't calculated. Correlations that make electrons heavier are left out."], "structure": {"cell": {"a": 4.536, "c": 10.283}, "sites": [["Sr", "2g", 0, 0.5, 0.2414], ["Pt", "1a", 0, 0, 0], ["Ga", "1c", 0.5, 0.5, 0.5], ["Ga", "1d", 0, 0, 0.5], ["Ga", "2g", 0, 0.5, 0.8808], ["Ge", "1b", 0.5, 0.5, 0], ["Ge", "2g", 0, 0.5, 0.6294]], "relaxed_in": "r²SCAN", "starting_structure": "a calculated one from the Alexandria database"}, "values": {"plasma_frequency_eV": 3.98, "rms_fermi_velocity_1e5_m_per_s": 6.58, "resistivity_times_mean_free_path_1e-16_ohm_m2": 23.3, "lowest_plasma_frequency_eV": 1.5, "highest_plasma_frequency_eV": 4.76, "resistivity_times_mean_free_path_along_best_axis_1e-16_ohm_m2": 16.9, "resistivity_times_mean_free_path_along_worst_axis_1e-16_ohm_m2": 97.0}, "ground_state": {"method": "r²SCAN", "program": "dft", "energy_above_hull_meV_per_atom": 87, "magnetic_order": "none"}, "notes_on_the_results": {"notes": ["The plasma frequency is 4.76 eV in the ab plane and 1.50 along c, with a root mean square of 3.98. On their own k-mesh, these sums have 0.30 states per eV and atom at the Fermi level.", "The resistivity times λ is 16.9 × 10⁻¹⁶ Ω m² in the ab plane and 97.0 along c, with a harmonic mean of 23.3."]}, "run_times": {"this_property": ["r²SCAN single point with band energies (10 atoms, 216 k-points, bands at 50 k-points): 25 s on 4 vCPUs (AMD EPYC).", "r²SCAN single point with band energies, 11 runs (10 atoms, 216 k-points): from 15 s (bands at 105 k-points) to 91 s (bands at 2,079 k-points) on 16 vCPUs, summing to 7.7 min.", "BoltzTraP2, band interpolation and Boltzmann transport, 5 runs (10 atoms, 5 bands): from 3 s (50 irreducible k-points) to 18 s (1,560 irreducible k-points) on 4 vCPUs (Intel Xeon), summing to 38 s.", "BoltzTraP2, band interpolation and Boltzmann transport (10 atoms, 5 bands, 4,158 irreducible k-points): 1.8 min on 32 vCPUs (AMD EPYC).", "Together these used 3.0 vCPU-hours."]}}